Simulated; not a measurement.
{"material": "TaNi₂ on In₂AsP(001)", "family": "metallic compounds on III–V and II–VI semiconductors", "design": {"semiconductor": "In2AsP", "face": "(001)", "contact": "TaNi2"}, "name": "TaNi₂ on In₂AsP(001)", "semiconductor": "In2AsP", "semiconductor_face": "(001)", "contact": "TaNi2", "contact_structure": "relaxed from COD 1522278", "contact_space_group": "I4/mmm", "spin": "none, so any magnetic order is left out", "terminating_element": null, "segregated_element": null, "method": "Periodic cells of alternating semiconductor and contact, each with two interfaces and its own orientation of the contact, which takes the strain. The learned potential PET-MAD chose each cell's endings and arrangement. Our DFT code then relaxed all but the semiconductor's middle in r²SCAN (PAW, 480 eV). A barrier joins r²SCAN's Fermi level to the bulk's HSE06 band edges through the electrostatic potential in that middle, with spin–orbit coupling in the valence edge. It and the interface energy are means of the cell's two interfaces. The interface energy is against the bulk semiconductor and the strained contact, whose strain energy is the learned potential's, at the chemical potentials given, and against the pure element for any added atoms. A relaxation has settled once its forces are under 0.12 eV/Å and the next step promises under 0.03 eV, or once they are under 0.35 eV/Å and two steps have gained under 0.03 eV.", "check_against_measurements": {"summary": "This method failed its comparison with measurements on such contacts. Against 47 published barriers of cleanly laid contacts on III–V crystals, nearly all pure metals and two on an antimony-covered face, it was 0.30 eV off (root mean square), and 0.19 eV too low on average. The difference between two contacts on one crystal was 0.22 eV off, which is worse than the 0.17 eV of predicting none, though the difference between two semiconductors under one metal did beat that. These compounds, the ordered alloys and interface energies are unchecked. So these values are this method's, and aren't known to be a real contact's.", "properties": {}}, "notes": ["arsenic's chemical potential is against its layers as r²SCAN relaxed them, which lie much further apart than in grey arsenic", "every interface is clean and at 0 K; the search lets the outer 3 to 4 Å of each crystal mix, which for a reactive metal can take up most or all of the contact, as that may be only 11 Å thick", "the search is short and can miss the lowest arrangement, and the barriers have no image lowering or band bending", "the k-mesh is shifted to leave out the zone's centre, so states at a band's very edge aren't sampled; a negative barrier means that the Fermi level lies in the band, and its size is rough", "VASP supplied the band edges' small steps from the k-mesh to the true extrema, and the spin–orbit shift", "In₂AsP is an ordered crystal, which stands for the alloy with equal parts"], "caution": "Some of these results are doubtful; see the notes after them.", "electron_barrier_eV": -0.06, "hole_barrier_eV": 0.81, "hse06_band_gap_eV": 0.75, "interface_energy_J_per_m2": 1.01, "values_are": "means over the cells", "cells_without_a_result": 0, "barrier_standard_error_eV": 0.1, "barrier_standard_error_is": "from the 0.14 eV by which such a contact's cells usually scatter", "chemical_potentials_against_the_elements_eV": {"In": -0.25, "As": -0.5, "P": -0.5, "Ta": -0.48, "Ni": -0.24}, "cells": [{"contact_face": "(101)", "contact_strains_percent": [1.3, 0.7], "area_angstrom2": 108.3, "formula": "As31In49Ni80P25Ta32", "electron_barrier_eV": -0.1, "hole_barrier_eV": 0.85, "interface_energy_J_per_m2": 0.81, "rough_electron_barriers_at_the_semiconductors_upper_and_lower_faces_from_the_field_in_its_middle_eV": [-0.02, -0.18], "k_mesh": [4, 2, 1], "largest_force_eV_per_angstrom": 0.065, "relaxation_settled": true, "thickest_mixed_layer_angstrom": 0.0, "contact_atoms": 112, "contact_atoms_over_3.6_angstrom_from_the_semiconductors": 64, "structure_from_the_learned_potential": {"lattice_angstrom": [[0.0, 8.496, 0.0], [-12.742, 0.0, 0.0], [0.458, -4.16, 38.594]], "species": ["Ni", "Ni", "Ni", "Ni", "Ni", "Ni", "Ni", "Ni", "Ta", "Ta", "Ta", "Ta", "Ta", "Ta", "Ta", "Ta", "Ni", "Ni", "Ni", "Ni", "Ni", "Ni", "Ni", "Ni", "Ni", "Ni", "Ni", "Ni", "Ni", "Ni", "Ni", "Ni", "As", "As", "As", "As", "As", "As", "As", "In", "In", "In", "In", "In", "In", "In", "P", "P", "P", "P", "P", "P", "In", "In", "In", "In", "In", "In", "As", "As", "As", "As", "As", "As", "In", "In", "In", "In", "In", "In", "P", "P", "P", "P", "P", "P", "In", "In", "In", "In", "In", "In", "As", "As", "As", "As", "As", "As", "In", "In", "In", "In", "In", "In", "P", "P", "P", "P", "P", "P", "In", "In", "In", "In", "In", "In", "As", "As", "As", "As", "As", "As", "In", "In", "In", "In", "In", "In", "P", "P", "P", "P", "P", "P", "In", "In", "In", "In", "In", "In", "As", "As", "As", "As", "As", "As", "P", "Ni", "Ni", "Ni", "Ni", "Ni", "Ni", "Ni", "Ni", "Ni", "Ni", "Ni", "Ni", "Ni", "Ni", "Ni", "Ni", "Ta", "Ta", "Ta", "Ta", "Ta", "Ta", "Ta", "Ta", "Ni", "Ni", "Ni", "Ni", "Ni", "Ni", "Ni", "Ni", "Ni", "Ni", "Ni", "Ni", "Ni", "Ni", "Ni", "Ni", "Ta", "Ta", "Ta", "Ta", "Ta", "Ta", "Ta", "Ta", "Ni", "Ni", "Ni", "Ni", "Ni", "Ni", "Ni", "Ni", "Ni", "Ni", "Ni", "Ni", "Ni", "Ni", "Ni", "Ni", "Ta", "Ta", "Ta", "Ta", "Ta", "Ta", "Ta", "Ta", "Ni", "Ni", "Ni", "Ni", "Ni", "Ni", "Ni", "Ni"], "cartesian_positions_angstrom": [[-12.211, 2.98, -16.036], [-5.946, 2.979, -16.027], [-7.55, 7.226, -15.992], [-1.078, 7.207, -15.969], [-2.696, 2.928, -15.901], [-4.308, 7.196, -15.933], [-10.604, 7.211, -15.935], [-9.043, 2.964, -15.913], [-5.924, 5.41, -15.048], [-12.24, 5.417, -15.036], [-4.313, 1.164, -15.016], [-10.652, 1.161, -15.016], [-1.078, 1.163, -15.008], [-7.493, 1.175, -15.007], [-2.691, 5.403, -14.984], [-9.055, 5.407, -14.983], [-1.021, 3.589, -14.136], [-4.375, 3.586, -14.127], [-5.972, 7.871, -14.106], [-2.675, 7.849, -14.098], [-10.692, 3.605, -14.073], [-12.239, 7.84, -14.046], [-7.431, 3.571, -14.001], [-9.028, 7.806, -13.977], [-4.393, 6.102, -13.207], [-1.065, 6.078, -13.091], [-9.134, 1.778, -13.07], [-12.202, 1.754, -13.061], [-2.694, 1.708, -13.068], [-10.696, 5.986, -13.015], [-5.876, 1.74, -13.002], [-7.359, 5.989, -13.003], [-4.298, 8.464, -12.447], [-12.302, 4.257, -12.408], [-10.662, 8.384, -12.396], [-9.064, 4.272, -12.401], [-5.805, 4.185, -12.368], [-1.124, 8.466, -12.383], [-7.465, 8.512, -12.353], [-2.73, 4.183, -12.189], [-10.593, 2.242, -10.671], [-6.427, 6.42, -10.537], [-2.033, 6.347, -10.48], [-6.315, 2.064, -10.43], [-10.615, 6.274, -10.421], [-2.126, 2.072, -10.414], [-4.252, 6.424, -9.081], [-8.51, 2.15, -9.059], [-12.682, 2.122, -9.059], [-8.497, 6.384, -8.967], [-12.722, 6.386, -8.948], [-4.23, 2.089, -8.922], [-8.5, 8.537, -7.544], [-8.495, 4.241, -7.533], [-4.257, 8.464, -7.51], [-4.249, 4.291, -7.56], [0.01, 0.039, -7.532], [-0.0, 4.224, -7.538], [-10.618, 8.496, -6.001], [-10.618, 4.248, -6.001], [-6.371, 8.496, -6.001], [-6.371, 4.248, -6.001], [-2.124, 8.496, -6.001], [-2.124, 4.248, -6.001], [-10.618, 6.372, -4.453], [-10.618, 2.124, -4.453], [-6.371, 6.372, -4.453], [-6.371, 2.124, -4.453], [-2.124, 6.372, -4.453], [-2.124, 2.124, -4.453], [-8.495, 6.372, -3.0], [-8.495, 2.124, -3.0], [-4.247, 6.372, -3.0], [-4.247, 2.124, -3.0], [0.0, 6.372, -3.0], [0.0, 2.124, -3.0], [-8.495, 8.496, -1.547], [-8.495, 4.248, -1.547], [-4.247, 8.496, -1.547], [-4.247, 4.248, -1.547], [0.0, 0.0, -1.547], [0.0, 4.248, -1.547], [-10.618, 8.496, 0.0], [-10.618, 4.248, 0.0], [-6.371, 8.496, 0.0], [-6.371, 4.248, 0.0], [-2.124, 8.496, 0.0], [-2.124, 4.248, 0.0], [-10.618, 6.372, 1.548], [-10.618, 2.124, 1.548], [-6.371, 6.372, 1.548], [-6.371, 2.124, 1.548], [-2.124, 6.372, 1.548], [-2.124, 2.124, 1.548], [-8.495, 6.372, 3.001], [-8.495, 2.124, 3.001], [-4.247, 6.372, 3.001], [-4.247, 2.124, 3.001], [0.0, 6.372, 3.001], [0.0, 2.124, 3.001], [-8.495, 8.496, 4.454], [-8.495, 4.248, 4.454], [-4.247, 8.496, 4.454], [-4.247, 4.248, 4.454], [0.0, 0.0, 4.454], [0.0, 4.248, 4.454], [-10.618, 8.496, 6.001], [-10.618, 4.248, 6.001], [-6.371, 8.496, 6.001], [-6.371, 4.248, 6.001], [-2.124, 8.496, 6.001], [-2.124, 4.248, 6.001], [-10.611, 6.375, 7.562], [-10.575, 2.123, 7.558], [-6.424, 6.376, 7.554], [-6.409, 2.123, 7.556], [-2.126, 6.356, 7.508], [-2.103, 2.139, 7.518], [-4.256, 6.362, 8.966], [-4.235, 2.049, 8.952], [-12.726, 2.037, 8.99], [-0.025, 6.346, 8.992], [-8.494, 2.211, 9.064], [-8.512, 6.283, 9.089], [-8.519, 8.484, 10.411], [-4.247, 4.203, 10.376], [-0.016, 4.174, 10.418], [-3.578, 8.401, 10.388], [-0.532, 8.42, 10.478], [-8.587, 4.28, 10.859], [-2.218, 5.479, 12.264], [-10.242, 1.652, 12.332], [-6.981, 1.714, 12.391], [-5.669, 6.019, 12.402], [-11.562, 6.054, 12.428], [-3.928, 1.709, 12.483], [-0.558, 1.775, 12.675], [-2.073, 0.074, 12.721], [-11.859, 8.438, 12.947], [-6.983, 4.063, 13.014], [-8.585, 0.018, 12.979], [-4.034, 4.086, 12.946], [-0.451, 4.033, 12.956], [-10.258, 4.066, 12.949], [-5.5, 8.373, 13.055], [-3.742, 6.583, 13.829], [-0.708, 6.554, 13.881], [-9.988, 6.603, 13.994], [-7.22, 6.586, 14.025], [-8.649, 2.334, 14.005], [-2.247, 2.368, 13.945], [-11.718, 2.292, 14.128], [-5.465, 2.289, 14.16], [-8.621, 4.737, 14.923], [-3.775, 0.461, 14.913], [-2.245, 4.757, 14.924], [-11.756, 4.754, 14.944], [-10.156, 0.464, 14.962], [-5.442, 4.762, 14.944], [-7.074, 0.472, 14.98], [-0.684, 0.455, 14.942], [-5.375, 7.196, 15.799], [-11.804, 7.187, 15.816], [-2.251, 7.148, 15.891], [-3.751, 2.943, 15.885], [-0.713, 2.942, 15.868], [-10.139, 2.922, 15.963], [-7.091, 2.934, 15.934], [-8.624, 7.143, 16.027], [-3.858, 5.365, 16.864], [-5.384, 1.152, 16.759], [-6.954, 5.38, 16.857], [-8.612, 1.087, 16.957], [-10.267, 5.363, 16.894], [-11.831, 1.147, 16.772], [-0.617, 5.374, 16.833], [-2.234, 1.093, 16.898], [-3.844, 7.808, 17.811], [-5.408, 3.566, 17.809], [-6.96, 7.822, 17.826], [-8.602, 3.594, 17.827], [-10.259, 7.818, 17.832], [-11.825, 3.565, 17.816], [-0.633, 7.807, 17.815], [-2.232, 3.568, 17.827], [-3.874, 1.766, 18.783], [-5.408, 6.008, 18.827], [-6.936, 1.772, 18.774], [-8.595, 6.054, 18.73], [-10.283, 1.782, 18.762], [-11.84, 6.008, 18.832], [-0.605, 1.755, 18.803], [-2.226, 6.023, 18.759], [-3.807, 4.205, 19.75], [-5.397, 8.438, 19.804], [-7.017, 4.215, 19.734], [-8.617, 8.499, 19.647], [-10.203, 4.232, 19.699], [-11.806, 8.438, 19.811], [-0.674, 4.19, 19.778], [-2.249, 8.466, 19.702], [-3.813, 6.653, 20.71], [-5.423, 2.419, 20.71], [-7.039, 6.669, 20.686], [-8.622, 2.426, 20.667], [-10.178, 6.674, 20.688], [-11.783, 2.416, 20.713], [-0.67, 6.653, 20.715], [-2.246, 2.398, 20.712], [-3.79, 0.592, 21.709], [-5.438, 4.853, 21.675], [-7.089, 0.635, 21.625], [-8.631, 4.888, 21.643], [-10.127, 0.621, 21.666], [-11.758, 4.857, 21.662], [-0.693, 0.6, 21.69], [-2.246, 4.837, 21.721]]}, "structure_relaxed_in_r2scan": {"lattice_angstrom": [[0.0, 8.496, 0.0], [-12.742, 0.0, 0.0], [0.461, -4.153, 38.604]], "species": ["Ni", "Ni", "Ni", "Ni", "Ni", "Ni", "Ni", "Ni", "Ta", "Ta", "Ta", "Ta", "Ta", "Ta", "Ta", "Ta", "Ni", "Ni", "Ni", "Ni", "Ni", "Ni", "Ni", "Ni", "Ni", "Ni", "Ni", "Ni", "Ni", "Ni", "Ni", "Ni", "As", "As", "As", "As", "As", "As", "As", "In", "In", "In", "In", "In", "In", "In", "P", "P", "P", "P", "P", "P", "In", "In", "In", "In", "In", "In", "As", "As", "As", "As", "As", "As", "In", "In", "In", "In", "In", "In", "P", "P", "P", "P", "P", "P", "In", "In", "In", "In", "In", "In", "As", "As", "As", "As", "As", "As", "In", "In", "In", "In", "In", "In", "P", "P", "P", "P", "P", "P", "In", "In", "In", "In", "In", "In", "As", "As", "As", "As", "As", "As", "In", "In", "In", "In", "In", "In", "P", "P", "P", "P", "P", "P", "In", "In", "In", "In", "In", "In", "As", "As", "As", "As", "As", "As", "P", "Ni", "Ni", "Ni", "Ni", "Ni", "Ni", "Ni", "Ni", "Ni", "Ni", "Ni", "Ni", "Ni", "Ni", "Ni", "Ni", "Ta", "Ta", "Ta", "Ta", "Ta", "Ta", "Ta", "Ta", "Ni", "Ni", "Ni", "Ni", "Ni", "Ni", "Ni", "Ni", "Ni", "Ni", "Ni", "Ni", "Ni", "Ni", "Ni", "Ni", "Ta", "Ta", "Ta", "Ta", "Ta", "Ta", "Ta", "Ta", "Ni", "Ni", "Ni", "Ni", "Ni", "Ni", "Ni", "Ni", "Ni", "Ni", "Ni", "Ni", "Ni", "Ni", "Ni", "Ni", "Ta", "Ta", "Ta", "Ta", "Ta", "Ta", "Ta", "Ta", "Ni", "Ni", "Ni", "Ni", "Ni", "Ni", "Ni", "Ni"], "cartesian_positions_angstrom": [[-12.22, 2.952, -16.012], [-5.93, 2.966, -16.006], [-7.512, 7.208, -15.971], [-1.101, 7.195, -15.954], [-2.709, 2.918, -15.892], [-4.307, 7.175, -15.915], [-10.629, 7.199, -15.94], [-9.046, 2.942, -15.9], [-5.909, 5.403, -15.044], [-12.25, 5.406, -15.05], [-4.311, 1.152, -15.017], [-10.66, 1.155, -15.028], [-1.086, 1.159, -15.015], [-7.485, 1.161, -15.014], [-2.702, 5.392, -14.99], [-9.054, 5.397, -15.009], [-1.046, 3.584, -14.156], [-4.355, 3.585, -14.116], [-5.952, 7.867, -14.111], [-2.684, 7.846, -14.116], [-10.694, 3.616, -14.115], [-12.249, 7.841, -14.076], [-7.42, 3.577, -14.034], [-9.039, 7.818, -14.035], [-4.364, 6.114, -13.166], [-1.086, 6.086, -13.109], [-9.162, 1.831, -13.09], [-12.172, 1.795, -13.072], [-2.708, 1.705, -13.064], [-10.681, 5.977, -13.044], [-5.864, 1.735, -13.02], [-7.399, 6.025, -13.041], [-4.295, 8.474, -12.419], [-12.31, 4.274, -12.432], [-10.657, 8.387, -12.428], [-9.07, 4.259, -12.417], [-5.813, 4.223, -12.38], [-1.132, 8.48, -12.394], [-7.481, 8.521, -12.367], [-2.705, 4.172, -12.176], [-10.616, 2.208, -10.675], [-6.372, 6.436, -10.572], [-2.066, 6.356, -10.498], [-6.298, 2.03, -10.457], [-10.605, 6.235, -10.454], [-2.176, 2.034, -10.416], [-4.245, 6.418, -9.068], [-8.51, 2.143, -9.085], [-12.71, 2.107, -9.072], [-8.469, 6.38, -9.007], [-12.725, 6.383, -8.981], [-4.251, 2.102, -8.898], [-8.498, 8.528, -7.57], [-8.493, 4.24, -7.562], [-4.258, 8.462, -7.513], [-4.247, 4.299, -7.558], [0.01, 0.022, -7.552], [-0.0, 4.222, -7.565], [-10.618, 8.496, -6.001], [-10.618, 4.248, -6.001], [-6.371, 8.496, -6.001], [-6.371, 4.248, -6.001], [-2.124, 8.496, -6.001], [-2.124, 4.248, -6.001], [-10.618, 6.372, -4.453], [-10.618, 2.124, -4.453], [-6.371, 6.372, -4.453], [-6.371, 2.124, -4.453], [-2.124, 6.372, -4.453], [-2.124, 2.124, -4.453], [-8.495, 6.372, -3.0], [-8.495, 2.124, -3.0], [-4.247, 6.372, -3.0], [-4.247, 2.124, -3.0], [0.0, 6.372, -3.0], [0.0, 2.124, -3.0], [-8.495, 8.496, -1.547], [-8.495, 4.248, -1.547], [-4.247, 8.496, -1.547], [-4.247, 4.248, -1.547], [0.0, 0.0, -1.547], [0.0, 4.248, -1.547], [-10.618, 8.496, 0.0], [-10.618, 4.248, 0.0], [-6.371, 8.496, 0.0], [-6.371, 4.248, 0.0], [-2.124, 8.496, 0.0], [-2.124, 4.248, 0.0], [-10.618, 6.372, 1.548], [-10.618, 2.124, 1.548], [-6.371, 6.372, 1.548], [-6.371, 2.124, 1.548], [-2.124, 6.372, 1.548], [-2.124, 2.124, 1.548], [-8.495, 6.372, 3.001], [-8.495, 2.124, 3.001], [-4.247, 6.372, 3.001], [-4.247, 2.124, 3.001], [0.0, 6.372, 3.001], [0.0, 2.124, 3.001], [-8.495, 8.496, 4.454], [-8.495, 4.248, 4.454], [-4.247, 8.496, 4.454], [-4.247, 4.248, 4.454], [0.0, 0.0, 4.454], [0.0, 4.248, 4.454], [-10.618, 8.496, 6.001], [-10.618, 4.248, 6.001], [-6.371, 8.496, 6.001], [-6.371, 4.248, 6.001], [-2.124, 8.496, 6.001], [-2.124, 4.248, 6.001], [-10.609, 6.366, 7.57], [-10.548, 2.121, 7.567], [-6.418, 6.37, 7.569], [-6.424, 2.121, 7.565], [-2.143, 6.357, 7.525], [-2.092, 2.147, 7.52], [-4.26, 6.392, 8.992], [-4.231, 2.117, 8.938], [-12.713, 2.065, 8.984], [-0.031, 6.352, 8.99], [-8.488, 2.132, 9.096], [-8.514, 6.215, 9.085], [-8.535, 8.382, 10.464], [-4.252, 4.241, 10.424], [-0.011, 4.196, 10.434], [-3.466, 8.496, 10.278], [-0.51, 8.45, 10.459], [-8.569, 4.207, 10.87], [-2.225, 5.584, 12.276], [-10.226, 1.658, 12.398], [-6.987, 1.714, 12.446], [-5.662, 5.952, 12.411], [-11.55, 5.96, 12.403], [-3.909, 1.673, 12.481], [-0.574, 1.798, 12.662], [-2.04, 0.092, 12.713], [-11.906, 8.47, 12.924], [-7.032, 4.055, 13.07], [-8.581, 0.021, 13.01], [-3.94, 4.05, 12.999], [-0.538, 4.019, 12.976], [-10.18, 4.052, 13.029], [-5.504, 8.354, 13.089], [-3.769, 6.558, 13.868], [-0.678, 6.543, 13.887], [-10.09, 6.606, 14.045], [-7.141, 6.582, 14.082], [-8.632, 2.31, 14.093], [-2.241, 2.338, 14.012], [-11.754, 2.302, 14.132], [-5.44, 2.292, 14.158], [-8.627, 4.782, 14.929], [-3.788, 0.459, 14.951], [-2.24, 4.762, 14.952], [-11.783, 4.766, 14.968], [-10.183, 0.473, 14.991], [-5.424, 4.766, 14.974], [-7.055, 0.478, 15.015], [-0.674, 0.459, 14.975], [-5.359, 7.2, 15.843], [-11.839, 7.193, 15.857], [-2.243, 7.158, 15.889], [-3.772, 2.961, 15.889], [-0.693, 2.962, 15.876], [-10.176, 2.968, 15.928], [-7.057, 2.98, 15.904], [-8.631, 7.188, 15.992], [-3.828, 5.379, 16.874], [-5.389, 1.168, 16.784], [-6.98, 5.408, 16.84], [-8.624, 1.137, 16.924], [-10.253, 5.393, 16.878], [-11.816, 1.163, 16.802], [-0.644, 5.383, 16.852], [-2.236, 1.117, 16.89], [-3.84, 7.824, 17.841], [-5.419, 3.587, 17.825], [-6.98, 7.84, 17.841], [-8.606, 3.601, 17.83], [-10.242, 7.835, 17.848], [-11.814, 3.585, 17.835], [-0.639, 7.826, 17.848], [-2.232, 3.577, 17.845], [-3.868, 1.774, 18.792], [-5.426, 6.016, 18.81], [-6.959, 1.777, 18.79], [-8.594, 6.046, 18.749], [-10.262, 1.782, 18.789], [-11.831, 6.014, 18.823], [-0.615, 1.767, 18.809], [-2.223, 6.031, 18.771], [-3.816, 4.216, 19.75], [-5.406, 8.442, 19.815], [-7.022, 4.214, 19.762], [-8.613, 8.492, 19.686], [-10.194, 4.228, 19.735], [-11.805, 8.443, 19.817], [-0.669, 4.198, 19.795], [-2.249, 8.474, 19.725], [-3.82, 6.644, 20.719], [-5.421, 2.41, 20.717], [-7.032, 6.655, 20.701], [-8.616, 2.416, 20.686], [-10.182, 6.656, 20.699], [-11.788, 2.406, 20.722], [-0.668, 6.645, 20.728], [-2.246, 2.395, 20.725], [-3.797, 0.586, 21.722], [-5.423, 4.841, 21.699], [-7.073, 0.611, 21.668], [-8.618, 4.86, 21.693], [-10.141, 0.6, 21.694], [-11.776, 4.841, 21.692], [-0.688, 0.584, 21.716], [-2.258, 4.828, 21.741]]}}, {"contact_face": "(001)", "contact_strains_percent": [0.7, 0.7], "area_angstrom2": 90.2, "formula": "As25In40Ni71P23Ta27", "electron_barrier_eV": -0.02, "hole_barrier_eV": 0.77, "interface_energy_J_per_m2": 1.21, "rough_electron_barriers_at_the_semiconductors_upper_and_lower_faces_from_the_field_in_its_middle_eV": [-0.1, 0.06], "k_mesh": [4, 4, 1], "largest_force_eV_per_angstrom": 0.08, "relaxation_settled": true, "thickest_mixed_layer_angstrom": 1.8, "contact_atoms": 98, "contact_atoms_over_3.6_angstrom_from_the_semiconductors": 59, "structure_from_the_learned_potential": {"lattice_angstrom": [[-8.495, 4.248, 0.0], [-4.247, -8.496, 0.0], [0.867, -3.867, 38.858]], "species": ["Ta", "Ta", "Ta", "Ta", "Ta", "Ta", "Ta", "Ta", "Ta", "Ni", "Ni", "Ni", "Ni", "Ni", "Ni", "Ni", "Ni", "Ni", "P", "As", "Ni", "Ni", "P", "Ni", "Ni", "Ni", "Ni", "As", "As", "As", "As", "Ni", "Ni", "In", "In", "In", "In", "In", "P", "P", "P", "P", "P", "In", "In", "In", "In", "In", "As", "As", "As", "As", "As", "In", "In", "In", "In", "In", "P", "P", "P", "P", "P", "In", "In", "In", "In", "In", "As", "As", "As", "As", "As", "In", "In", "In", "In", "In", "P", "P", "P", "P", "P", "In", "In", "In", "In", "In", "As", "As", "As", "As", "As", "In", "In", "In", "In", "In", "P", "P", "P", "P", "P", "In", "In", "In", "In", "In", "As", "As", "As", "As", "As", "P", "Ni", "Ni", "Ni", "Ni", "Ni", "Ni", "Ni", "Ni", "Ni", "Ni", "Ni", "Ni", "Ni", "Ni", "Ni", "Ni", "Ni", "Ni", "Ta", "Ta", "Ta", "Ta", "Ta", "Ta", "Ta", "Ta", "Ta", "Ni", "Ni", "Ni", "Ni", "Ni", "Ni", "Ni", "Ni", "Ni", "Ni", "Ni", "Ni", "Ni", "Ni", "Ni", "Ni", "Ni", "Ni", "Ta", "Ta", "Ta", "Ta", "Ta", "Ta", "Ta", "Ta", "Ta", "Ni", "Ni", "Ni", "Ni", "Ni", "Ni", "Ni", "Ni", "Ni", "Ni", "Ni", "Ni", "Ni", "Ni", "Ni", "Ni", "Ni", "Ni"], "cartesian_positions_angstrom": [[-8.714, 0.904, -15.597], [-3.053, -2.007, -15.507], [-7.332, -3.362, -15.515], [-6.038, -0.62, -15.522], [-10.289, -2.056, -15.439], [-7.288, 3.659, -15.45], [-4.506, 2.232, -15.478], [-1.817, 0.846, -15.389], [-4.524, -4.813, -15.279], [-9.293, -4.141, -14.239], [-8.253, -1.259, -14.275], [-6.704, 1.51, -14.206], [-4.106, 0.028, -14.175], [-6.74, -5.365, -14.094], [-5.15, -2.516, -14.059], [-0.865, -1.151, -13.964], [-4.058, -7.321, -13.94], [-10.418, 0.154, -13.995], [-3.369, -5.454, -13.1], [-2.901, -2.158, -12.963], [-4.649, 2.219, -12.946], [-7.322, -3.07, -12.948], [-8.333, 0.546, -12.963], [-10.03, -2.238, -12.786], [-2.27, 0.87, -12.793], [-11.15, -4.921, -12.805], [-6.335, -0.554, -12.824], [-5.416, -4.288, -12.259], [-0.373, 0.042, -11.906], [-9.075, -4.13, -11.888], [-4.339, 0.215, -11.825], [-8.508, 2.063, -11.413], [-4.684, -2.112, -11.452], [-7.04, -1.855, -10.643], [-6.077, 2.138, -10.538], [-6.311, -6.347, -10.534], [-10.728, -1.645, -10.343], [-2.241, -3.048, -10.271], [-8.39, 2.111, -9.146], [-4.411, -2.154, -9.148], [-4.298, -6.39, -8.952], [-8.356, -6.353, -8.924], [-8.679, -2.085, -8.817], [-8.488, -4.26, -7.491], [-8.479, 0.092, -7.516], [-4.281, -4.22, -7.569], [-4.24, -0.078, -7.601], [0.002, -0.047, -7.584], [-10.618, -4.248, -6.001], [-10.618, 0.0, -6.001], [-6.371, -4.248, -6.001], [-6.371, 0.0, -6.001], [-2.124, 0.0, -6.001], [-6.371, 2.124, -4.453], [-10.618, -2.124, -4.453], [-6.371, -6.372, -4.453], [-6.371, -2.124, -4.453], [-2.124, -2.124, -4.453], [-8.495, -6.372, -3.0], [-8.495, -2.124, -3.0], [-4.247, -6.372, -3.0], [-4.247, -2.124, -3.0], [-8.495, 2.124, -3.0], [-8.495, -4.248, -1.547], [-8.495, 0.0, -1.547], [-4.247, -4.248, -1.547], [-4.247, 0.0, -1.547], [0.0, 0.0, -1.547], [-10.618, -4.248, 0.0], [-10.618, 0.0, 0.0], [-6.371, -4.248, 0.0], [-6.371, 0.0, 0.0], [-2.124, 0.0, 0.0], [-6.371, 2.124, 1.548], [-10.618, -2.124, 1.548], [-6.371, -6.372, 1.548], [-6.371, -2.124, 1.548], [-2.124, -2.124, 1.548], [-8.495, -6.372, 3.001], [-8.495, -2.124, 3.001], [-4.247, -6.372, 3.001], [-4.247, -2.124, 3.001], [-8.495, 2.124, 3.001], [-8.495, -4.248, 4.454], [-8.495, 0.0, 4.454], [-4.247, -4.248, 4.454], [-4.247, 0.0, 4.454], [0.0, 0.0, 4.454], [-10.618, -4.248, 6.001], [-10.618, 0.0, 6.001], [-6.371, -4.248, 6.001], [-6.371, 0.0, 6.001], [-2.124, 0.0, 6.001], [-6.388, 2.101, 7.535], [-10.58, -2.112, 7.53], [-6.441, -6.396, 7.532], [-6.323, -2.089, 7.542], [-2.148, -2.123, 7.554], [-8.496, 2.015, 8.969], [-4.262, -6.411, 8.943], [-4.245, -1.981, 9.036], [-8.457, -2.026, 9.017], [-4.301, 1.994, 9.049], [-4.473, -4.23, 10.244], [-8.374, -4.259, 10.255], [-8.355, 4.19, 10.324], [-8.443, -0.017, 10.716], [-4.229, 0.094, 10.97], [-5.941, -2.19, 12.062], [-6.639, -5.442, 12.071], [-10.23, -3.433, 12.075], [-2.525, -3.894, 12.081], [-6.712, 1.91, 12.095], [-1.53, -0.806, 12.223], [-6.823, -0.246, 12.925], [-7.902, 3.908, 12.937], [-4.861, -4.206, 12.946], [-2.59, 0.957, 12.974], [-9.13, 1.434, 12.974], [-3.554, -1.651, 12.966], [-7.867, -3.264, 13.015], [-9.076, -5.652, 13.087], [-11.102, -1.656, 13.152], [-4.625, -6.646, 14.292], [-4.625, 0.453, 14.268], [-8.78, -0.957, 14.29], [-5.793, -2.227, 14.33], [-6.969, -5.223, 14.337], [-10.082, -3.702, 14.346], [-2.792, -3.697, 14.36], [-7.042, 1.923, 14.364], [-1.506, -0.862, 14.381], [-7.908, -3.041, 15.573], [-3.669, -1.594, 15.601], [-5.004, -4.419, 15.6], [-9.26, -5.846, 15.61], [-12.155, -4.428, 15.629], [-6.582, -0.221, 15.624], [-9.258, 1.23, 15.63], [-10.81, -1.632, 15.642], [-2.332, 1.169, 15.649], [-2.885, -3.697, 16.904], [-1.517, -0.924, 16.92], [-4.473, -6.591, 16.908], [-8.71, -0.946, 16.901], [-7.144, 1.967, 16.914], [-10.014, -3.743, 16.902], [-5.779, -2.318, 16.885], [-4.478, 0.478, 16.9], [-7.13, -5.128, 16.886], [-10.808, -1.641, 18.216], [-9.279, 1.223, 18.222], [-12.141, -4.427, 18.23], [-7.899, -3.014, 18.189], [-6.571, -0.204, 18.216], [-9.291, -5.86, 18.211], [-5.033, -4.43, 18.199], [-3.648, -1.598, 18.202], [-6.564, -7.304, 18.214], [-10.025, -3.751, 19.517], [-8.636, -0.895, 19.508], [-7.227, 1.926, 19.536], [-7.224, -5.151, 19.485], [-5.772, -2.313, 19.487], [-4.387, 0.499, 19.51], [-4.378, -6.58, 19.518], [-2.964, -3.747, 19.507], [-1.522, -0.896, 19.525], [-10.693, -1.631, 20.804], [-9.423, 1.223, 20.838], [-12.115, -4.446, 20.87], [-7.903, -2.976, 20.766], [-6.487, -0.168, 20.827], [-9.434, -5.922, 20.818], [-5.158, -4.493, 20.788], [-3.583, -1.617, 20.799], [-6.467, -7.249, 20.796], [-10.012, -3.775, 22.164], [-8.578, -0.8, 22.16], [-7.356, 1.9, 22.217], [-7.366, -5.158, 22.06], [-5.706, -2.298, 22.058], [-4.321, 0.506, 22.092], [-4.302, -6.578, 22.147], [-3.052, -3.805, 22.112], [-1.468, -0.87, 22.161]]}, "structure_relaxed_in_r2scan": {"lattice_angstrom": [[-8.495, 4.248, 0.0], [-4.247, -8.496, 0.0], [0.83, -3.823, 38.886]], "species": ["Ta", "Ta", "Ta", "Ta", "Ta", "Ta", "Ta", "Ta", "Ta", "Ni", "Ni", "Ni", "Ni", "Ni", "Ni", "Ni", "Ni", "Ni", "P", "As", "Ni", "Ni", "P", "Ni", "Ni", "Ni", "Ni", "As", "As", "As", "As", "Ni", "Ni", "In", "In", "In", "In", "In", "P", "P", "P", "P", "P", "In", "In", "In", "In", "In", "As", "As", "As", "As", "As", "In", "In", "In", "In", "In", "P", "P", "P", "P", "P", "In", "In", "In", "In", "In", "As", "As", "As", "As", "As", "In", "In", "In", "In", "In", "P", "P", "P", "P", "P", "In", "In", "In", "In", "In", "As", "As", "As", "As", "As", "In", "In", "In", "In", "In", "P", "P", "P", "P", "P", "In", "In", "In", "In", "In", "As", "As", "As", "As", "As", "P", "Ni", "Ni", "Ni", "Ni", "Ni", "Ni", "Ni", "Ni", "Ni", "Ni", "Ni", "Ni", "Ni", "Ni", "Ni", "Ni", "Ni", "Ni", "Ta", "Ta", "Ta", "Ta", "Ta", "Ta", "Ta", "Ta", "Ta", "Ni", "Ni", "Ni", "Ni", "Ni", "Ni", "Ni", "Ni", "Ni", "Ni", "Ni", "Ni", "Ni", "Ni", "Ni", "Ni", "Ni", "Ni", "Ta", "Ta", "Ta", "Ta", "Ta", "Ta", "Ta", "Ta", "Ta", "Ni", "Ni", "Ni", "Ni", "Ni", "Ni", "Ni", "Ni", "Ni", "Ni", "Ni", "Ni", "Ni", "Ni", "Ni", "Ni", "Ni", "Ni"], "cartesian_positions_angstrom": [[-8.681, 0.901, -15.652], [-3.048, -2.077, -15.566], [-7.339, -3.388, -15.527], [-5.97, -0.682, -15.6], [-10.234, -2.085, -15.462], [-7.27, 3.591, -15.49], [-4.478, 2.2, -15.53], [-1.79, 0.835, -15.42], [-4.48, -4.886, -15.25], [-9.382, -4.178, -14.267], [-8.157, -1.191, -14.353], [-6.621, 1.35, -14.311], [-4.046, 0.013, -14.215], [-6.729, -5.401, -14.136], [-5.2, -2.637, -14.144], [-0.941, -1.132, -14.04], [-4.012, -7.388, -13.983], [-10.348, 0.137, -14.032], [-3.226, -5.563, -13.127], [-2.934, -2.231, -13.041], [-4.627, 2.205, -12.994], [-7.395, -3.105, -12.962], [-8.268, 0.596, -12.95], [-9.789, -2.145, -12.823], [-2.24, 0.888, -12.812], [-11.197, -5.158, -12.892], [-6.296, -0.672, -12.87], [-5.465, -4.262, -12.303], [-0.352, -0.022, -11.955], [-9.17, -4.185, -11.941], [-4.354, 0.224, -11.875], [-8.505, 2.0, -11.302], [-4.586, -2.093, -11.423], [-6.981, -1.92, -10.674], [-6.072, 2.071, -10.555], [-6.303, -6.339, -10.568], [-10.737, -1.54, -10.39], [-2.289, -2.978, -10.247], [-8.43, 2.139, -9.088], [-4.486, -2.114, -9.112], [-4.293, -6.374, -8.978], [-8.362, -6.324, -8.944], [-8.68, -2.079, -8.883], [-8.487, -4.235, -7.503], [-8.485, 0.082, -7.527], [-4.286, -4.212, -7.578], [-4.234, -0.041, -7.59], [0.002, -0.012, -7.579], [-10.618, -4.248, -6.001], [-10.618, 0.0, -6.001], [-6.371, -4.248, -6.001], [-6.371, 0.0, -6.001], [-2.124, 0.0, -6.001], [-6.371, 2.124, -4.453], [-10.618, -2.124, -4.453], [-6.371, -6.372, -4.453], [-6.371, -2.124, -4.453], [-2.124, -2.124, -4.453], [-8.495, -6.372, -3.0], [-8.495, -2.124, -3.0], [-4.247, -6.372, -3.0], [-4.247, -2.124, -3.0], [-8.495, 2.124, -3.0], [-8.495, -4.248, -1.547], [-8.495, 0.0, -1.547], [-4.247, -4.248, -1.547], [-4.247, 0.0, -1.547], [0.0, 0.0, -1.547], [-10.618, -4.248, 0.0], [-10.618, 0.0, 0.0], [-6.371, -4.248, 0.0], [-6.371, 0.0, 0.0], [-2.124, 0.0, 0.0], [-6.371, 2.124, 1.548], [-10.618, -2.124, 1.548], [-6.371, -6.372, 1.548], [-6.371, -2.124, 1.548], [-2.124, -2.124, 1.548], [-8.495, -6.372, 3.001], [-8.495, -2.124, 3.001], [-4.247, -6.372, 3.001], [-4.247, -2.124, 3.001], [-8.495, 2.124, 3.001], [-8.495, -4.248, 4.454], [-8.495, 0.0, 4.454], [-4.247, -4.248, 4.454], [-4.247, 0.0, 4.454], [0.0, 0.0, 4.454], [-10.618, -4.248, 6.001], [-10.618, 0.0, 6.001], [-6.371, -4.248, 6.001], [-6.371, 0.0, 6.001], [-2.124, 0.0, 6.001], [-6.371, 2.107, 7.543], [-10.585, -2.115, 7.547], [-6.436, -6.395, 7.556], [-6.319, -2.093, 7.551], [-2.138, -2.123, 7.557], [-8.485, 2.031, 8.966], [-4.262, -6.39, 8.972], [-4.233, -1.975, 9.044], [-8.452, -2.049, 9.025], [-4.298, 2.029, 9.081], [-4.416, -4.203, 10.303], [-8.32, -4.245, 10.347], [-8.331, 4.192, 10.35], [-8.362, 0.001, 10.687], [-4.266, 0.074, 10.949], [-6.006, -2.206, 12.045], [-6.54, -5.474, 12.081], [-10.241, -3.399, 12.079], [-2.424, -3.975, 12.103], [-6.696, 1.964, 12.11], [-1.548, -0.802, 12.218], [-6.811, -0.214, 12.903], [-7.924, 3.935, 12.96], [-4.807, -4.194, 12.986], [-2.649, 0.939, 12.953], [-9.096, 1.45, 12.979], [-3.563, -1.629, 12.962], [-7.896, -3.288, 12.989], [-9.035, -5.707, 13.111], [-11.189, -1.692, 13.179], [-4.656, -6.672, 14.307], [-4.617, 0.457, 14.309], [-8.734, -0.95, 14.308], [-5.841, -2.234, 14.315], [-6.965, -5.209, 14.336], [-10.094, -3.715, 14.347], [-2.781, -3.707, 14.364], [-7.062, 1.933, 14.375], [-1.526, -0.838, 14.382], [-7.916, -3.038, 15.568], [-3.688, -1.599, 15.588], [-5.0, -4.436, 15.604], [-9.266, -5.853, 15.614], [-12.172, -4.416, 15.634], [-6.59, -0.214, 15.628], [-9.256, 1.245, 15.633], [-10.801, -1.632, 15.642], [-2.354, 1.181, 15.656], [-2.894, -3.702, 16.899], [-1.536, -0.91, 16.916], [-4.46, -6.594, 16.915], [-8.709, -0.927, 16.904], [-7.152, 1.97, 16.922], [-10.015, -3.756, 16.903], [-5.779, -2.335, 16.872], [-4.476, 0.465, 16.91], [-7.152, -5.108, 16.887], [-10.809, -1.649, 18.207], [-9.298, 1.246, 18.213], [-12.148, -4.449, 18.227], [-7.914, -2.999, 18.179], [-6.577, -0.211, 18.209], [-9.302, -5.869, 18.212], [-5.039, -4.441, 18.188], [-3.648, -1.611, 18.19], [-6.567, -7.288, 18.208], [-10.032, -3.754, 19.511], [-8.655, -0.883, 19.502], [-7.222, 1.922, 19.544], [-7.227, -5.139, 19.475], [-5.775, -2.32, 19.463], [-4.398, 0.496, 19.501], [-4.388, -6.595, 19.513], [-2.963, -3.741, 19.496], [-1.531, -0.881, 19.524], [-10.736, -1.645, 20.789], [-9.403, 1.261, 20.822], [-12.107, -4.471, 20.867], [-7.914, -2.96, 20.753], [-6.507, -0.211, 20.81], [-9.405, -5.911, 20.819], [-5.123, -4.511, 20.768], [-3.592, -1.61, 20.787], [-6.519, -7.229, 20.796], [-10.034, -3.792, 22.162], [-8.63, -0.77, 22.133], [-7.321, 1.899, 22.218], [-7.363, -5.125, 22.04], [-5.69, -2.332, 22.02], [-4.358, 0.51, 22.087], [-4.348, -6.643, 22.133], [-3.002, -3.799, 22.093], [-1.474, -0.834, 22.156]]}}], "notes_on_the_results": {"notes": ["in cells 1 and 2 the two interfaces together are rich in the semiconductor's anions, as the search could choose among a face's endings and add atoms; a real contact with fewer to draw on could have another barrier", "the chemical potentials given are in the middle of the range that the two crystals allow; the search could add or remove atoms at those, as if from a reservoir, and the interface energy includes what that gained; had the two crystals been their only source, with pure elements left over, the same cells would give about 1.7 J/m², or less if those elements reacted in turn", "at electron barriers under 0.10 eV the Fermi level is inside r²SCAN's own conduction band, whose electrons may hold the barrier up", "in 1 of its 2 cells the two crystals have mixed, so the interface isn't abrupt: the barrier there is that of the mixed layer found, and not of the contact's own crystal and face, and the interface energy includes the heat of that reaction, as far as this thin cell and short search let it go"]}, "run_times": ["structure search with the learned potential PET-MAD, 7 runs (70 to 217 atoms): 309 to 995 s each on 16 vCPUs (AMD EPYC).", "r²SCAN relaxation in our DFT code (217 atoms): 348 s on 60 vCPUs (AMD EPYC).", "r²SCAN single point in our DFT code (217 atoms): 914 s on 60 vCPUs (AMD EPYC).", "r²SCAN relaxation in our DFT code (186 atoms): 500 s on 16 vCPUs (AMD EPYC).", "r²SCAN single point in our DFT code (186 atoms): 416 s on 60 vCPUs (AMD EPYC)."]}